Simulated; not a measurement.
{"formula": "LiZn2InTe4", "space_group": "I-42m", "property": "refractive index and optical absorption", "method": {"name": "r²SCAN with spin–orbit coupling, by independent particles, with the shift that would give HSE06's gap without the coupling, and without excitons, local fields or phonons", "program": "dft", "known_error": "In our tests it missed 15 measured gaps of compounds of Tl, Pb or Bi by 0.4 eV on average, mostly too low, and eight refractive indices were 4% too high."}, "notes": ["Each transition is smeared by 0.1 eV, which limits how well an onset is placed.", "The onsets share the error of HSE06's gap. In our tests on 150 semiconductors to which it gave 1 to 4 eV, HSE06 missed the measured gap by 0.3 eV on average, and was up to about 1 eV too narrow in ionic ones.", "The remaining notes are on the crystal's structure and ground state.", "The gap in r²SCAN+rVV10 is typically 20 to 30% too narrow, by our tests.", "With spin–orbit coupling a gap in r²SCAN+rVV10 is usually too narrow, so it needn't be nearer the real one than the gap without."], "caution": "Some of these results are doubtful; see the notes after them.", "structure": {"cell": {"a": 6.21, "c": 12.496}, "sites": [["Li", "2a", 0, 0, 0], ["Zn", "4d", 0, 0.5, 0.25], ["In", "2b", 0, 0, 0.5], ["Te", "8i", 0.2426, 0.2426, 0.1314]], "relaxed_in": "r²SCAN+rVV10", "starting_structure": "a calculated one from the Alexandria database"}, "values": {"refractive_index_at_long_wavelengths": 2.68, "electronic_permittivity": 7.18, "refractive_index_at_589_nm": 3.07, "birefringence_at_long_wavelengths": 0.0, "birefringence_at_589_nm": 0.003, "abbe_number": null, "onset_of_direct_absorption_at_1_per_μm_eV": 2.04, "onset_above_band_gap_eV": 0.05, "onset_of_direct_absorption_at_10_per_μm_eV": 2.77, "direct_absorption_at_589_nm_per_μm": 1.7, "efficiency_of_an_ideal_solar_cell_0.5_μm_thick_by_direct_absorption_percent": 21.0}, "ground_state": {"method": "r²SCAN+rVV10", "program": "dft", "energy_above_hull_meV_per_atom": 8, "magnetic_order": "none"}, "notes_on_the_results": {"notes": ["Every transition is moved up by 0.39 eV, which without the coupling would make the least direct gap 2.26 eV, as in HSE06. The coupling narrows r²SCAN's least direct gap by 0.27 eV, to 1.60 eV, which the shift makes 1.98 eV. It narrows r²SCAN's band gap by 0.27 eV, and the same change turns the 2.26 eV in HSE06 into 1.98 eV.", "Up to 9 eV, the mean ε₂, smoothed by 0.1 eV, has a peak of 12 at 5.1 eV.", "Light of 589 nm lies above the direct gap, so the index there is the real part of a complex one, which we haven't tested and which can change fast with the wavelength. The mean index rises by 0.3244 from 656 to 486 nm, for an Abbe number of 6.4, which doesn't count, since the crystal absorbs at or near those wavelengths.", "Sunlight (AM1.5G) offers 15.0 mA/cm² above the band gap of 1.98 eV, of which a film 500 nm thick on a mirror, with no reflection at its front, absorbs 13.6. With only the radiative loss of a perfect absorber with that gap, a film's efficiency would be 21.0%.", "Without the coupling, by the same functional and shift, absorption would reach 1 per μm at 2.28 eV, which is 0.02 eV above its band gap of 2.26 eV; the index at 589 nm would be 3.01; a film's efficiency would be 16.3%."]}, "run_times": {"this_property": ["r²SCAN single point, 2 runs (8 atoms): 4 s (36 k-points) and 20 s (147 k-points) on 4 vCPUs.", "r²SCAN single point with band energies, 2 runs (8 atoms, 36 k-points): 10 s (bands at 49 k-points) and 16 s (bands at 13 k-points) on 4 vCPUs.", "HSE06 single point with band energies (8 atoms, 75 k-points, bands at 3 k-points): 15 s on 16 vCPUs (Intel Xeon).", "r²SCAN+SOC single point with band energies (8 atoms, 36 k-points, with a search for the band edges over many further k-points): 9 s on 16 vCPUs (Intel Xeon).", "r²SCAN+SOC single point with independent-particle optics (8 atoms, 5×5×5 k-mesh, 20×20×20 k-mesh for the optics, 190 bands): 7.0 min on 16 vCPUs (AMD EPYC).", "r²SCAN single point with independent-particle optics (8 atoms, 5×5×5 k-mesh, 20×20×20 k-mesh for the optics, 95 bands): 1.9 min on 16 vCPUs (Intel Xeon).", "r²SCAN single point with independent-particle optics (8 atoms, 75 k-points, 95 bands, k·p interpolation between the k-points): 34 s on 4 vCPUs (AMD EPYC).", "Together these used 2.6 vCPU-hours."]}}